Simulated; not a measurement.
{"formula": "C20H24BrNO3", "space_group": "P1", "property": "Bader charges", "method": {"name": "r²SCAN+rVV10, with Bader's analysis of the density", "program": "our DFT code", "known_error": "In our tests on over 100 crystals, our DFT code's and VASP's mean charges of an element differed by 0.01 e in the median, and by about 0.3 e at most, in perchlorates, where our DFT code's match a calculation with all the electrons."}, "notes": ["Sites are numbered by element in the order of the structure's list, and are given only where an element's atoms differ by 0.05 e or more.", "A Bader charge is not an oxidation state: in a salt it's usually smaller, and in an alloy it also counts how the atoms share the space.", "Our own script averages the atoms' charges, and gives any maximum of the density on a bond between two like atoms of a non-metal or metalloid to those atoms.", "The remaining notes are on the crystal's structure and ground state.", "In a crystal of molecules, the gap in r²SCAN+rVV10 was typically 35 to 45% narrower than by G₀W₀ in our tests."], "structure": {"cell": {"a": 4.95, "b": 5.403, "c": 17.38, "alpha": 99.06, "beta": 93.09, "gamma": 100.44}, "sites": [["C", "1a", 0, 0, 0], ["C", "1a", -0.0076, 0.9726, 0.5413], ["C", "1a", 0.0329, 0.1124, 0.6174], ["C", "1a", 0.06, 0.2915, 0.8981], ["C", "1a", 0.1227, 0.7649, 0.522], ["C", "1a", 0.2029, 0.0453, 0.6733], ["C", "1a", 0.2938, 0.6967, 0.5773], ["C", "1a", 0.3294, 0.8377, 0.6524], ["C", "1a", 0.3923, 0.8293, 0.3233], ["C", "1a", 0.5366, 0.2292, 0.4247], ["C", "1a", 0.632, 0.0362, 0.3613], ["C", "1a", 0.6902, 0.2378, 0.2417], ["C", "1a", 0.7394, 0.5291, 0.1396], ["C", "1a", 0.7987, 0.8329, 0.0426], ["C", "1a", 0.7982, 0.1674, 0.3051], ["C", "1a", 0.8192, 0.0467, 0.4826], ["C", "1a", 0.8586, 0.1313, 0.9426], ["C", "1a", 0.8719, 0.3782, 0.1915], ["C", "1a", 0.9154, 0.4263, 0.8422], ["C", "1a", 0.942, 0.6987, 0.0987], ["H", "1a", 0.0621, 0.5493, 0.8132], ["H", "1a", 0.0784, 0.8417, 0.1425], ["H", "1a", 0.0759, 0.5847, 0.0672], ["H", "1a", 0.0899, 0.6533, 0.4639], ["H", "1a", 0.1374, 0.1442, 0.0433], ["H", "1a", 0.1324, 0.883, 0.9687], ["H", "1a", 0.1845, 0.1682, 0.8659], ["H", "1a", 0.206, 0.4328, 0.94], ["H", "1a", 0.2345, 0.1513, 0.7323], ["H", "1a", 0.2633, 0.9087, 0.2846], ["H", "1a", 0.2682, 0.7531, 0.3669], ["H", "1a", 0.3965, 0.5372, 0.5621], ["H", "1a", 0.4682, 0.6735, 0.2892], ["H", "1a", 0.4695, 0.2089, 0.227], ["H", "1a", 0.5909, 0.3903, 0.0974], ["H", "1a", 0.6075, 0.6386, 0.1739], ["H", "1a", 0.6665, 0.9487, 0.0746], ["H", "1a", 0.6582, 0.6899, -0.0005], ["H", "1a", 0.7151, 0.9878, 0.9006], ["H", "1a", 0.731, 0.2533, 0.9739], ["H", "1a", 0.7811, 0.2877, 0.7971], ["H", "1a", 0.7864, 0.5454, 0.8738], ["H", "1a", 0.9299, 0.2723, 0.632], ["H", "1a", 1.0192, 0.2187, 0.3207], ["O", "1a", 0.1173, 0.3707, 0.1915], ["O", "1a", 0.367, 0.3576, 0.4124], ["O", "1a", 0.8142, 0.9259, 0.409], ["N", "1a", 0.6684, 0.2216, 0.4958], ["Br", "1a", 0.5526, 0.7356, 0.7291]], "relaxed_in": "r²SCAN+rVV10", "starting_structure": "a measured one from the Crystallography Open Database"}, "values": {"mean_charges_e": {"C": 0.2, "H": 0.03, "O": -1.18, "N": -1.24, "Br": -0.08}, "charges_of_unlike_sites_e": {"C1": 0.03, "C2": 0.03, "C3": -0.01, "C4": 0.04, "C5": -0.01, "C6": 0.03, "C7": 0.03, "C8": -0.13, "C9": 0.0, "C10": 1.49, "C11": 0.4, "C12": -0.07, "C13": -0.03, "C14": 0.03, "C15": -0.08, "C16": 1.25, "C17": 0.03, "C18": 1.01, "C19": -0.03, "C20": 0.04, "H1": 0.01, "H2": 0.01, "H3": 0.01, "H4": 0.1, "H5": 0.0, "H6": -0.01, "H7": -0.01, "H8": -0.02, "H9": 0.08, "H10": 0.04, "H11": 0.06, "H12": 0.13, "H13": 0.06, "H14": 0.11, "H15": 0.03, "H16": 0.05, "H17": -0.02, "H18": -0.02, "H19": -0.01, "H20": -0.02, "H21": 0.0, "H22": 0.0, "H23": 0.1, "H24": 0.14, "O1": -1.2, "O2": -1.22, "O3": -1.11}, "mean_basin_volumes_Å3": {"C": 9.1, "H": 6.8, "O": 15.9, "N": 16.6, "Br": 37.1}}, "ground_state": {"method": "r²SCAN+rVV10", "program": "our DFT code", "energy_above_hull_meV_per_atom": 188, "magnetic_order": "none"}, "notes_on_the_results": {"notes": ["The remaining notes are on the crystal's structure and ground state.", "Its volume ends 9% smaller than in the measured structure from which it began. The calculation leaves out thermal and zero-point expansion."]}, "run_times": {"this_property": ["Our DFT code, r²SCAN+rVV10 single point with Bader charges (49 atoms, 98 k-points): 41 s on 16 vCPUs (AMD EPYC)."]}}